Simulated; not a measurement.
{"formula": "FeAl2SnO6", "space_group": "P1", "property": "magnetic ordering temperature, exchange couplings and magnons", "method": {"name": "r²SCAN+U (U = 2.5 eV on Fe) fit to collinear orders' energies, with a classical Monte Carlo", "program": "The DFT code and UppASD 6.0.2", "known_error": "On oxides and fluorides with a U it was mostly too low, and came within a quarter of the measured ordering temperature for 7 of 9 in our first test but only 1 of 11 in a second, where it gave 0.1 to 2 times the measured one, and it was far too high for a ferromagnetic iodide."}, "notes": ["The couplings are from the energies of collinear orders, with the relaxed crystal held. 20 runs were made, in cells of up to 40 atoms. The k-meshes have 24 to 60 points.", "The magnons are from linear spin-wave theory without anisotropy.", "The Curie–Weiss temperature is much rougher than an ordering temperature, and can have the wrong sign where couplings compete.", "A coupling's neighbours are the number of such pairs that an atom of its first site has, on average.", "With the same couplings, quantum spins S would have mean-field and Curie–Weiss temperatures (S + 1)/S times as large as these classical ones.", "With a U the couplings and magnons may still be too strong. Classical spins order too low, which can hide that in the temperature.", "The values leave out spin–orbit coupling.", "The remaining notes are on the crystal's structure and ground state.", "In our tests on oxides, the gap in r²SCAN with a U missed measured ones by 0.5 eV on average, and was about as often too wide as too narrow.", "r²SCAN+U can choose the wrong magnetic order, or give one to a crystal that really has none."], "structure": {"cell": {"a": 5.034, "b": 5.062, "c": 5.322, "alpha": 117.78, "beta": 90.49, "gamma": 119.8}, "sites": [["Fe", "1a", 0, 0, 0], ["Al", "1a", 0.2206, 0.4342, 0.6487], ["Al", "1a", 0.7217, 0.4351, 0.1446], ["Sn", "1a", 0.5108, 0.0137, 0.5177], ["O", "1a", 0.0894, 0.529, 0.3589], ["O", "1a", 0.3554, 0.2827, 0.8505], ["O", "1a", 0.4416, 0.2719, 0.3512], ["O", "1a", 0.578, 0.9151, 0.8521], ["O", "1a", 0.8375, 0.9157, 0.3586], ["O", "1a", 0.9405, 0.5031, 0.8501]], "relaxed_in": "r²SCAN+U (U = 2.5 eV on Fe)", "starting_structure": "a calculated one from the Alexandria database"}, "values": {"neel_temperature_K": 1.6, "mean_field_temperature_K": 3.5, "curie_weiss_temperature_K": -2.6, "model_keeps_the_order": true, "magnon_bandwidth_meV": 0.5, "fastest_magnon_speed_km_per_s": 0.32, "slowest_magnon_speed_km_per_s": 0.06, "mean_spins_with_what_they_induce_μB": {"Fe": 4.0}, "chief_couplings": [{"pair": "Fe–Fe", "distance_Å": 5.03, "neighbours": 2, "spins": "parallel", "J_meV": 0.03}, {"pair": "Fe–Fe", "distance_Å": 5.06, "neighbours": 2, "spins": "parallel", "J_meV": 0.03}, {"pair": "Fe–Fe", "distance_Å": 5.33, "neighbours": 2, "spins": "opposed", "J_meV": -0.39}, {"pair": "Fe–Fe", "distance_Å": 5.33, "neighbours": 2, "spins": "opposed", "J_meV": -0.03}, {"pair": "Fe–Fe", "distance_Å": 5.37, "neighbours": 2, "spins": "opposed", "J_meV": 0.02}]}, "ground_state": {"method": "r²SCAN+U", "program": "dft", "energy_above_hull_meV_per_atom": 80, "magnetic_order": "antiferromagnetic"}, "notes_on_the_results": {"notes": ["They are fitted to E = −Σ J e·e over pairs of unit vectors, so a positive J favours parallel spins. There are 7 couplings, out to 7.3 Å, which take in those of longer bonds. Of the couplings, 2 are too small to tell from none, and taken as none. The fit misses the energies by 0.02 meV per spin, where those energies span 0.92 meV per spin.", "All of one atom's couplings add up to: Fe +0.89 meV. In such a sum each counts as positive where it favours this order. In the model, parallel spins lie 0.79 meV per spin above this order, with the structure held.", "In the model this order is stable against every small turn, so no spiral, canting or other order lies lower."]}, "run_times": {"this_property": ["r²SCAN+U single point, 20 runs (spin-polarised): from 9 s (20 atoms, 60 k-points) to 42 s (40 atoms, 30 k-points) on 16 vCPUs (AMD EPYC), summing to 7.5 min.", "UppASD, classical Heisenberg Monte Carlo temperature scan with the model's ground state and spin waves (2 spins and 10 couplings per cell, supercells of some thousands of spins): 22 s on 16 vCPUs (AMD EPYC).", "Together these used 2.1 vCPU-hours."]}}